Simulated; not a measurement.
{"formula": "Mg2Al2Te2S3", "space_group": "P-3m1", "property": "lattice thermal conductivity", "of": {"temperature_K": 300}, "method": {"name": "the phonons' Boltzmann equation with three-phonon, four-phonon and isotope scattering, and wave-like tunnelling between branches, on forces from r²SCAN+rVV10", "program": "The DFT code, phono3py 4.13 and FourPhonon 1.3, with our own scripts for the force constants", "known_error": "In our test of r²SCAN+rVV10 near 300 K on 14 crystals of layers or chains, and none of molecules, it was typically a factor of 1.4 from the measured value, and mostly too high."}, "notes": ["The crystal is taken as perfectly ordered, and any mixing of its elements on one kind of site, as in a solid solution, would usually lower the conductivity, and greatly if their masses differ widely.", "The conductivity is a mean over directions, for the perfect lattice as it is at 0 K, whether or not that survives to this temperature.", "The force constants were fitted to the forces in 100 randomly displaced supercells, with Born charges found by perturbation theory with r²SCAN.", "Across weak bonds the value is the least sure: in three layered crystals, other random supercells moved it by 11 to 24%, and the ratio of the best direction to the worst by up to 37%.", "The strongest bonds set the cubic forces' share, which says little of a loosely held atom.", "The carriers' medians are weighted by the heat that each mode carries, and that of the free path needn't be the product of the other two. These medians follow whichever modes still carry the heat, so more scattering can raise them.", "The carriers' speed along a direction is only its part that way, and the figures that name no direction are of the mean.", "Branches are counted from the lowest at each wavevector.", "The phonons' mesh has 867 wavevectors, and a listed mode's share of the heat is that of all its equivalent wavevectors together. The modes nearest Γ also stand for the longer waves that the mesh misses, so their shares, and those of the lowest frequencies, depend on the mesh.", "Tunnelling between branches is in the conductivity, and is left out of the shares of the heat and of the medians.", "An element's sites are numbered in the order in which the structure lists them.", "Wavevectors q are in the reciprocal axes of the conventional cell.", "The values leave out spin–orbit coupling.", "The remaining notes are on the crystal's structure and ground state.", "The gap in r²SCAN+rVV10 is typically 20 to 30% too narrow, by our tests.", "With spin–orbit coupling a gap in r²SCAN+rVV10 is usually too narrow, so it needn't be nearer the real one than the gap without."], "values": {"conductivity_W_per_m_K": 3.7, "conductivity_by_axis_W_per_m_K": {"a": 5.2, "b": 5.2, "c": 0.86}, "isotopically_pure_conductivity_W_per_m_K": 3.8, "conductivity_in_100_nm_grains_W_per_m_K": 2.8, "conductivity_by_axis_within_one_100_nm_grain_W_per_m_K": {"a": 3.9, "b": 3.9, "c": 0.52}, "frequency_below_which_heat_is_carried_in_100_nm_grains_cm-1": {"50%": 72, "90%": 147}, "percent_of_heat_by_the_lowest_three_branches_in_100_nm_grains": 40, "lattice_thermal_diffusivity_mm2_per_s": 2.4, "isochoric_heat_capacity_MJ_per_m3_K": 1.56, "heat_carriers": {"median_free_path_nm": 26, "median_speed_km_per_s": 2.3, "median_lifetime_ps": 13, "percent_of_heat_capacity_that_carries_half_the_heat": 2.3}, "heat_carriers_along_the_best_direction": {"median_speed_km_per_s": 1.9, "median_lifetime_ps": 12, "percent_of_heat_capacity_that_carries_half_the_heat": 1.7}, "heat_carriers_along_the_worst_direction": {"median_speed_km_per_s": 1.4, "median_lifetime_ps": 42, "percent_of_heat_capacity_that_carries_half_the_heat": 0.09}, "frequency_below_which_heat_is_carried_cm-1": {"50%": 66, "90%": 126}, "percent_of_heat_by_frequency_cm-1": {"0 to 20": 7, "20 to 40": 20, "40 to 60": 15, "60 to 80": 27, "80 to 100": 17, "100 to 120": 4, "120 to 140": 3, "140 to 160": 1, "160 to 180": 1, "180 to 200": 1, "over 200": 5}, "percent_of_heat_by_branch": {"1": 12, "2": 16, "3": 19, "4": 16, "5": 8, "6": 9, "7 to 27": 21}, "modes_that_carry_the_most_heat": [{"branch": 3, "at": "q = (1/17, 0, 0)", "equivalent_wavevectors": 6, "frequency_cm-1": 30, "speed_km_per_s": 4.9, "lifetime_ps": 23, "percent_of_heat": 3.3}, {"branch": 1, "at": "q = (1/17, 0, 0)", "equivalent_wavevectors": 6, "frequency_cm-1": 11, "speed_km_per_s": 2.3, "lifetime_ps": 88, "percent_of_heat": 3.0}, {"branch": 2, "at": "q = (1/17, 0, 0)", "equivalent_wavevectors": 6, "frequency_cm-1": 17, "speed_km_per_s": 2.9, "lifetime_ps": 45, "percent_of_heat": 2.2}, {"branch": 3, "at": "q = (0, 1/17, 1/3)", "equivalent_wavevectors": 6, "frequency_cm-1": 33, "speed_km_per_s": 3.9, "lifetime_ps": 17, "percent_of_heat": 1.7}, {"branch": 2, "at": "q = (1/17, 1/17, 1/3)", "equivalent_wavevectors": 12, "frequency_cm-1": 34, "speed_km_per_s": 3.0, "lifetime_ps": 19, "percent_of_heat": 1.6}, {"branch": 2, "at": "q = (0, 1/17, 1/3)", "equivalent_wavevectors": 6, "frequency_cm-1": 22, "speed_km_per_s": 2.4, "lifetime_ps": 41, "percent_of_heat": 1.6}, {"branch": 1, "at": "q = (0, 1/17, 1/3)", "equivalent_wavevectors": 6, "frequency_cm-1": 22, "speed_km_per_s": 2.1, "lifetime_ps": 55, "percent_of_heat": 1.5}, {"branch": 6, "at": "q = (2/17, 1/17, 0)", "equivalent_wavevectors": 12, "frequency_cm-1": 72, "speed_km_per_s": 3.3, "lifetime_ps": 16, "percent_of_heat": 1.5}], "heat_capacity_weighted_anharmonic_linewidth_percent_of_frequency": 3.4, "cubic_forces_at_classical_thermal_displacements_percent_of_harmonic": 19, "four_phonon_percent_of_heat_carrying_phonons_scattering": 9, "tunnelling_percent_of_conductivity": 5}, "structure": {"cell": {"a": 3.939, "c": 16.065}, "sites": [["Mg", "2d", "1/3", "2/3", 0.0915], ["Al", "2d", "1/3", "2/3", 0.6945], ["Te", "2d", "1/3", "2/3", 0.3868], ["S", "1a", 0, 0, 0], ["S", "2d", "1/3", "2/3", 0.8296]], "relaxed_in": "r²SCAN+rVV10", "starting_structure": "a calculated one, made by putting other elements into a structure from the Materials Project or the Crystallography Open Database and relaxing it with the learned potential PET-OMat"}, "ground_state": {"method": "r²SCAN+rVV10", "program": "dft", "energy_above_hull_meV_per_atom": 34, "magnetic_order": "none"}, "notes_on_the_results": {"notes": ["The conductivity would be 11% higher without four-phonon scattering, and 2% lower in the relaxation-time approximation.", "Our own correction for the longest sound waves, which phono3py's mesh samples poorly, gives 8% of the conductivity.", "The grains' walls are taken to scatter every phonon. The conductivity in grains includes 0.19 W/(m K) of tunnelling, which was calculated again with the walls' scattering added to the modes' widths. The values by axis within one grain include tunnelling.", "Tunnelling isn't calculated again for the mean values without four-phonon scattering and with one isotope of each element, but is held at 0.19 W/(m K).", "By the fitted force constants, the lowest optical mode at Γ is 32 cm⁻¹, moving the atoms mostly perpendicular to c, with 81% of its kinetic energy on Te and 16% on Al; and the lowest mode of the waves that double the cell, at A, is 16 cm⁻¹, moving the atoms mostly perpendicular to c, with 54% of its kinetic energy on Te, 22% on S (15% on S2), 12% on Mg and 12% on Al. Under 40 cm⁻¹ the fit can be off by tens of cm⁻¹, and can hide a weak instability. A mode can be low because its atoms are heavy, so these shares needn't show which atom is held most loosely.", "A separate calculation of its harmonic spectrum, by frozen waves, found no imaginary mode at its own wavevectors."]}, "run_times": {"this_property": ["Drawing of randomly displaced supercells: 1 s on 4 vCPUs (AMD EPYC).", "r²SCAN+rVV10 single point, 86 runs: from 6 s (45 atoms, 5 k-points) to 24 s (45 atoms, 24 k-points) on 16 vCPUs, summing to 13 min.", "r²SCAN+rVV10 single point, 18 runs (27 atoms): from 14 s to 19 s (both of those: 9 k-points) on 4 vCPUs (AMD EPYC), summing to 5.1 min.", "r²SCAN DFPT permittivity and Born charges with their ground state (9 atoms, 72 k-points, 300-point k-mesh for the density and further k-points of its own for the field's response): 52 s on 4 vCPUs (Intel Xeon 6975P-C).", "phono3py and FourPhonon, phonon Boltzmann transport with three-phonon scattering and randomly sampled four-phonon processes, after a fit of force constants to given forces (9 atoms, 867 three-phonon q-points): 2.4 min on 16 vCPUs (AMD EPYC).", "Together these used 4.5 vCPU-hours."]}}